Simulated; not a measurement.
{"formula": "ErPtZn", "space_group": "Pnma", "property": "surface energy and work function", "of": {"face": "(2 1 0)", "termination": "Pt, with Er at 0.23 Å beneath it as cut"}, "method": {"name": "r²SCAN on a slab", "program": "our DFT code", "known_error": "In our r²SCAN tests, work functions were 0.2 eV too low on average and up to 0.7 (37 faces of 16 crystals), and five elements' mean surface energies within 21% of measurement; compounds' are untested."}, "notes": ["The surface stress is rough: in our test on one face of a metal, it went from 0.8 to 1.9 N/m with the mesh and the thickness.", "The slab is bare and stoichiometric. A learned potential (PET-OMat) chose its cut and starting positions, from which r²SCAN relaxed it. A reconstruction may have been missed, and no other thickness was tried.", "The values leave out spin–orbit coupling.", "The remaining notes are on the crystal's structure and ground state.", "Er is calculated as trivalent, with its 4f electrons held in the core, so their moment and levels are left out. Its PAW file is pslibrary's, regenerated with an added f projector that was set by agreement with VASP.", "The ground state's values with spin–orbit coupling are our DFT code's without it, plus the changes that VASP finds in r²SCAN, since our DFT code can't add it with our PAW files that hold 4f electrons in the core."], "caution": "The crystal's structure or ground state is in some doubt; see the notes after the results.", "values": {"surface_energy_J_per_m2": 1.2, "work_function_eV": 3.78, "tensile_surface_stress_averaged_over_directions_N_per_m": 1.1, "outer_atoms_move_out_from_slab_middle_A": {"Pt": -0.19}}, "structure": {"cell": {"a": 6.869, "b": 4.056, "c": 8.113}, "sites": [["Er", "4c", 0.0454, 0.25, 0.1851], ["Pt", "4c", 0.2493, 0.25, 0.8773], ["Zn", "4c", 0.1344, 0.25, 0.5631]], "relaxed_in": "r²SCAN", "starting_structure": "a calculated one from the Materials Project", "slab": {"atoms": 48, "thickness_A": 10.5, "surface_cell": {"a": 8.11, "b": 10.63, "gamma": 90.0}}}, "ground_state": {"method": "r²SCAN", "program": "our DFT code", "energy_above_hull_meV_per_atom": 0, "magnetic_order_without_4f_moments": "none"}, "notes_on_the_results": {"notes": ["The cut breaks 13.9 Er–Zn (3.13 to 3.47 Å), 9.3 Er–Pt (2.91 to 2.92 Å), 9.3 Pt–Zn (2.65 to 2.69 Å), 7.0 Er–Er (3.59 to 3.68 Å) and 2.3 Zn–Zn (2.93 Å) bonds per nm², for the two new faces together.", "The remaining notes are on the crystal's structure and ground state.", "Learned potentials relaxed some other structures of this formula and put them higher, and DFT didn't calculate them, so one may still be lower."]}, "run_times": {"this_property": ["The learned potential PET-OMat, first guess at the structure, which DFT may not use (12 atoms): 8 s on 4 vCPUs (Intel Xeon).", "The learned potential PET-OMat, screening and relaxations of candidate slabs, 3 runs (at most 112 atoms): from 29 s (1 face) to 3.1 min (13 faces) on 16 vCPUs, summing to 4.1 min.", "Our DFT code, r²SCAN relaxation in a fixed cell, 3 runs (cell with vacuum, 5 steps): from 26 s (24 atoms, 45 k-points) to 74 s (48 atoms, 20 k-points) on 16 vCPUs, summing to 2.5 min.", "Our DFT code, r²SCAN single point, 6 runs: from 18 s (12 atoms, 896 k-points) to 61 s (48 atoms, 42 k-points, cell with vacuum) on 16 vCPUs (AMD EPYC), summing to 3.6 min.", "Together these used 2.7 vCPU-hours.", "These runs were for 3 cuts of its faces together."]}}